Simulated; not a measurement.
{"formula": "InSiS3", "space_group": "C2/m", "property": "point defect", "of": {"defect": "As on S's site", "site": ["S", "4i", 0.4303, 0, 0.7359]}, "method": {"name": "r²SCAN+rVV10 supercell at one k-point, searched from several starting structures in PBEsol, corrected for its size, and set against HSE06's band edges", "program": "VASP 6.6.1, with our DFT code for the band edges and the permittivity, and pydefect 0.10.1 for the correction", "known_error": "Twenty-four acceptors' levels were 0.26 eV from measured ones on average, and mostly too deep, and localised holes were up to 0.8 eV too deep; formation energies were 0.5 eV off for Schottky and Frenkel pairs, nearly all in halides, and a like calculation of neutral oxygen vacancies was 0.8 eV off."}, "notes": ["Charges from +3 to −1 were calculated, in a supercell of 50 atoms whose images lie 10.3 Å apart. There, at one mean-value k-point, away from Γ, VASP relaxed 17 defect structures with PBEsol, and then, with r²SCAN+rVV10, the best at each charge that the defect held. A relaxation stops, often at its first step in the second functional, once it is predicted to gain under 4 meV more in the first or 8 meV in the second, and that gain is counted. One that runs out of steps may have up to 50 meV left. The size correction (after Kumagai and Oba) uses a static permittivity of 7.3 to 14.6 by axis. Of three sites it is on the one that is lowest at a charge of −1, by 0.10 and 0.19 eV in PBEsol. Its other charges were started only there, and on another site its levels may differ.", "The remaining notes are on the crystal's structure and ground state.", "The gap in r²SCAN+rVV10 is typically 20 to 30% too narrow, by our tests."], "caution": "Some of these results are doubtful; see the notes after them.", "values": {"host_band_gap_eV": 2.29, "stable_charges": [3, 1, 0, -1], "transition_levels": [{"charges": "+3/+1", "above_valence_band_eV": 0.12, "below_conduction_band_eV": 2.17}, {"charges": "+1/0", "above_valence_band_eV": 0.7, "below_conduction_band_eV": 1.58}, {"charges": "0/-1", "above_valence_band_eV": 0.86, "below_conduction_band_eV": 1.42, "kind": "hole localised at the defect"}], "formation_energy_with_fermi_level_at_valence_band_top_eV": {"+3": 0.38, "+2": 0.76, "+1": 0.61, "0": 1.31, "-1": 2.18}, "formation_energy_with_fermi_level_in_mid_gap_eV": 1.03, "growth_for_these_energies": {"favours_the_defect": "most", "chemical_potentials_from_elements_at_0_K_eV": {"As": -0.34, "S": -1.04}, "in_equilibrium_with": ["the phases into which the crystal would decompose, in its place", "solid InS from the Materials Project", "solid InAs from the Materials Project"]}, "unpaired_electrons": {"+3": 0, "+1": 0, "0": 1, "-1": 0}}, "structure": {"cell": {"a": 11.987, "b": 3.532, "c": 10.344, "beta": 91.49}, "sites": [["In", "4i", 0.0937, 0, 0.082], ["Si", "4i", 0.3942, 0, 0.2956], ["S", "4i", 0.1464, 0, 0.5897], ["S", "4i", 0.3091, 0, 0.1141], ["S", "4i", 0.4303, 0, 0.7359]], "relaxed_in": "r²SCAN+rVV10", "starting_structure": "a calculated one from the Alexandria database"}, "ground_state": {"method": "r²SCAN+rVV10", "program": "our DFT code", "energy_above_hull_meV_per_atom": 61, "magnetic_order": "none"}, "notes_on_the_results": {"notes": ["Aligned by the mean electrostatic potential, HSE06's valence-band top lies 0.25 eV below r²SCAN+rVV10's, and its conduction-band bottom 0.20 eV above r²SCAN+rVV10's, whose gap is 1.84 eV with the supercell's settings. Unless it is said below, a deep level stays put while those edges move, so its depth changes by that edge's shift.", "The level (+3/+1) takes more than one electron at once (negative U), and there the charge +2 lies 0.26 eV higher. At the level (0/−1) the hole is localised on a single As (one with 2 In and 1 Si neighbours). Its energy is taken from the orbital that it empties, in the distorted cell with that orbital filled, since r²SCAN would spread it out, and moves with the valence-band top from r²SCAN to HSE06. In our tests holes that spread this far over their neighbours came out 0.2 to 0.3 eV too deep in a cell of the usual size.", "At a charge of −1, it has 1 Si at 2.30 Å and 2 In at 2.59 Å, where S had 1 Si at 2.14 Å and 2 In at 2.60 Å, and lies 0.3 Å off the site. At a charge of +1, it has 1 S at 2.36 Å, 1 Si at 2.37 Å and 1 In at 2.80 Å, where S had 1 Si at 2.14 Å and 2 In at 2.60 Å (of which 1 In is now 3.26 Å away), and lies 0.7 Å off the site, and one S atom has moved 0.8 Å towards the defect's site. At a charge of +3, it has 1 Si at 2.32 Å and 2 In at 2.61 Å, where S had 1 Si at 2.14 Å and 2 In at 2.60 Å, and lies 0.3 Å off the site. At a charge of 0 the defect has the localised hole. 40% of its orbital is on one As, with 18% in all on two S and 12% in all on two In nearby. The As's bond to Si, of 2.30 Å, lengthens by 0.03 Å, and its 2 bonds to In, of 2.59 Å, lengthen by 0.15 Å.", "These energies put the crystal 60 meV per atom above its competing phases of other formulas, so it is taken as level with them, which narrows the chemical potentials' range or fixes them.", "The following capture's numbers are only for information, and aren't settled, since the carrier is loosely trapped, and in GaN such a one's emission came out 0.8 eV too low. At a charge of 0 the defect can capture an electron from the conduction-band bottom, which frees 1.42 eV. The atoms then move, by 5.8 amu^½ Å in mass-weighted distance, and give 0.51 eV to phonons, so the emission peaks at 0.91 eV. Of that relaxation, 0.16 eV is the correction for the cell's size, mostly for the ions' polarisation beyond it. The motion and its forces are only those within the cell. By the forces that set off that motion, the phonons' mean energy is 27 meV, and so the Huang–Rhys factor is 19. That makes the band 0.28 eV wide at half its height in the cold, and 0.40 eV at 300 K. The two states' parabolas cross 0.40 eV up, which is the classical barrier to capture without light. Any error in HSE06's gap passes into these energies.", "That near the valence-band top, and at so high a charge, (+3/+1) may not lie in the gap at all, given the error of the correction for the cell's size.", "By this method a hole also traps itself in the perfect crystal, by perhaps 0.27 eV, so no more than the rest of its depth binds it to the defect.", "With the Fermi level less than 0.11 eV below the conduction-band bottom its energy is below zero, so it would form until it had pushed the Fermi level back. No growth is in equilibrium with so unstable a crystal. Its own atoms' chemical potentials are on average 0.06 eV higher than those that are used, and one element's may be many times that, which would shift the formation energies, but not the levels.", "The level (+3/+1) lies inside r²SCAN's own valence band, and would leave the gap if it moved with that edge to HSE06's. By this method, the last hole at a charge of +3 is bound hardly more deeply, if at all, than one that traps itself in the perfect crystal, which gains perhaps 0.27 eV with its self-interaction avoided. So it may belong or pass to the host, and that charge may not be stable. The charge 0 is stable by only 0.08 eV, which is within this method's error, so it may not be stable at all. Only the nearest neighbours are listed, so longer bonds may be left out.", "The remaining notes are on the crystal's structure and ground state.", "The crystal lies 61 meV per atom above another structure of this formula, one built by analogy with a form of InSiTe₃, in space group P-31m."]}, "run_times": {"this_property": ["Our DFT code, r²SCAN single point, 2 runs (10 atoms): 8 s (60 k-points) and 14 s (192 k-points) on 4 vCPUs (AMD EPYC).", "Our DFT code, r²SCAN single point with band energies (10 atoms, 60 k-points, bands at 105 k-points): 8 s on 16 vCPUs (AMD EPYC).", "Our DFT code, r²SCAN single point with band energies, 2 runs (10 atoms, 60 k-points): 9 s (bands at 44 k-points) and 11 s (bands at 33 k-points) on 4 vCPUs (AMD EPYC).", "Our DFT code, HSE06 single point with band energies (10 atoms, 60 k-points, bands at 6 k-points): 86 s on 16 vCPUs (AMD EPYC).", "Our DFT code, r²SCAN single point with band energies (10 atoms, 96 k-points, bands at 4 k-points): 14 s on 4 vCPUs (Intel Xeon).", "Our DFT code, r²SCAN DFPT Γ-point phonons, permittivity and Born charges with their ground state (10 atoms, 80 k-points, further k-points of its own for the field's response): 22 s on 16 vCPUs (AMD EPYC).", "pydefect, finite-size charge corrections, 44 runs: 2 to 4 s each on 4 vCPUs (AMD EPYC), summing to 1.8 min.", "Its runs, timed or not, include those on the perfect crystal, and any on an element, but not those behind its hull of competing phases."]}}